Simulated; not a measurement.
{"formula": "Tl2GeBr2F2", "space_group": "I4/mmm", "property": "effective masses", "method": {"name": "r²SCAN without spin–orbit coupling or phonons, as the bare bands' conductivity masses, averaged over each edge's carriers at 300 K", "program": "The DFT code and BoltzTraP2 26.3.1", "known_error": "In our tests against HSE06 with spin–orbit coupling, r²SCAN's mean masses were 8% off for the electrons of 12 semiconductors and 13% off for the holes of nine, which were mostly too light."}, "notes": ["A carrier's mass is the harmonic mean over directions.", "The distance to the next band is the least at one k-point, among the states within 0.1 eV of the edge.", "Spin–orbit coupling on its heavy atoms can change the masses markedly.", "Coordinates of k are in the reciprocal axes of the conventional cell.", "The remaining notes are on the crystal's structure and ground state.", "Without spin–orbit coupling, the gap in r²SCAN of a halide of Tl or Pb is typically about 10% too narrow.", "With spin–orbit coupling a gap in r²SCAN is usually too narrow, so it needn't be nearer the real one than the gap without."], "structure": {"cell": {"a": 4.535, "c": 16.675}, "sites": [["Tl", "4e", 0, 0, 0.3737], ["Ge", "2a", 0, 0, 0], ["Br", "4e", 0, 0, 0.172], ["F", "4c", 0, 0.5, 0]], "relaxed_in": "r²SCAN", "starting_structure": "a calculated one from the Open Quantum Materials Database"}, "values": {"electron_mass_mₑ": 0.48, "electron_masses_by_direction_mₑ": {"in the ab plane": 0.59, "along c": 0.35}, "electron_density_of_states_mass_mₑ": 2.1, "effective_density_of_conduction_states_at_300_K_per_cm3": 7.6e+19, "conduction_bottom_at": "near k = (0.5, 0.24, 0.5)", "distance_to_the_next_conduction_band_eV": 0.7, "hole_mass_mₑ": 0.67, "hole_masses_by_direction_mₑ": {"in the ab plane": 0.45, "along c": 35}, "hole_density_of_states_mass_mₑ": 1.5, "effective_density_of_valence_states_at_300_K_per_cm3": 4.4e+19, "valence_top_at": "zone-boundary point k = (0.5, 0.5, 0)", "distance_to_the_next_valence_band_eV": 2.04}, "ground_state": {"method": "r²SCAN", "program": "dft", "energy_above_hull_meV_per_atom": 129, "magnetic_order": "none"}, "run_times": {"this_property": ["r²SCAN single point with band energies, 3 runs (7 atoms, 75 k-points): from 6 s (bands at 1 k-point) to 10 s (bands at 192 k-points) on 4 vCPUs (Intel Xeon), summing to 26 s.", "r²SCAN single point with band energies, 4 runs (7 atoms, 75 k-points): from 6 s (bands at 223 k-points) to 8 s (bands at 320 k-points) on 16 vCPUs (Intel Xeon), summing to 28 s.", "BoltzTraP2, band interpolation and Boltzmann transport (7 atoms, 3 bands, 676 irreducible k-points): 20 s on 4 vCPUs (AMD EPYC).", "Together these used 11 vCPU-minutes."]}}